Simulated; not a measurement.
{"formula": "V5Mo2Al", "space_group": "I4/mmm", "property": "electric field gradients and quadrupole couplings", "method": {"name": "r²SCAN", "program": "dft", "known_error": "In our tests on 74 crystals, 83 quadrupole couplings of various elements lay typically 10% from the measured ones, and within 25% four times in five, though small ones can be far off."}, "notes": ["The gradients are for atoms at rest. Vzz is the tensor's principal value of largest size. A coupling is the size of eQVzz/h, for the isotope's tabulated quadrupole moment Q (Stone, IAEA, INDC(NDS)-0833, 2021). A site's number counts its element's sites in the structure's order."], "caution": "Some of these results are doubtful; see the notes after them.", "structure": {"cell": {"a": 6.051, "c": 6.108}, "sites": [["V", "2a", 0, 0, 0], ["V", "8f", 0.25, 0.25, 0.25], ["Mo", "4c", 0, 0.5, 0], ["Al", "2b", 0, 0, 0.5]], "relaxed_in": "r²SCAN", "starting_structure": "a calculated one from the Alexandria database"}, "values": {"sites": {"V1": {"Vzz_1e21_V_per_m2": 1.96, "asymmetry": 0.0, "isotope": "51V", "quadrupole_coupling_size_MHz": 2.46, "highest_NQR_line_MHz": 0.528}, "V2": {"Vzz_1e21_V_per_m2": 2.29, "asymmetry": 0.49, "isotope": "51V", "quadrupole_coupling_size_MHz": 2.87, "highest_NQR_line_MHz": 0.601}, "Mo": {"Vzz_1e21_V_per_m2": 3.66, "asymmetry": 0.06, "isotope": "95Mo", "quadrupole_coupling_size_MHz": 1.95, "highest_NQR_line_MHz": 0.583}, "Al": {"Vzz_1e21_V_per_m2": 0.07, "asymmetry": 0.0, "Vzz_axis": "along c", "isotope": "27Al", "quadrupole_coupling_size_MHz": 0.237, "highest_NQR_line_MHz": 0.071}}}, "ground_state": {"method": "r²SCAN", "program": "dft", "energy_above_hull_meV_per_atom": 40, "magnetic_order": "none"}, "notes_on_the_results": {"notes": ["By Löwdin's projections, Al's p orbital along the axis of Vzz holds 0.97 electrons, and the two across it 0.95 each on average. These counts move charge from anions to cations, so they compare only between sites with like neighbours, and to about 0.03 electron. In our tests an imbalance of under 0.2 electron followed the gradient poorly.", "At V1, V2 and Mo, a coarser mesh of k-points may change the gradient by up to a quarter, or by 0.04 × 10²¹ V/m² where it is small."]}, "run_times": {"this_property": ["r²SCAN single point with electric field gradients (8 atoms, 16×16×16 k-mesh): 14 s on 16 vCPUs (AMD EPYC).", "r²SCAN single point with electric field gradients (8 atoms, 12×12×12 k-mesh): 23 s on 4 vCPUs (AMD EPYC).", "r²SCAN single point (8 atoms, 768 k-points): 17 s on 4 vCPUs (AMD EPYC).", "Together these used 6.4 vCPU-minutes."]}}